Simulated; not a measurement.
{"formula": "Al4CO4", "space_group": "Cmc2_1", "property": "Seebeck coefficient against doping and temperature", "of": {"carriers": "holes"}, "method": {"name": "Boltzmann equation at a constant relaxation time, on HSE06's bands with spin–orbit coupling, as our own script fitted them to its levels and r²SCAN's", "program": "The DFT code and BoltzTraP2 26.3.1", "known_error": "In our only tests with gaps over 1 eV in r²SCAN, on three oxides and TiCoSb, whose gaps reach 2.2 eV, it fell short of all 14 measured coefficients, typically by a third. Our checks add no k-points between the lines that a note describes, so a value can occasionally be off by several times what they show, above all where many bands cross near an edge, as in a supercell."}, "notes": ["Each mass is that of one parabolic band with as many holes and the same conductivity or Seebeck coefficient.", "The values without an axis are for grains of all orientations side by side.", "While one sign of carrier conducts, the coefficient depends on how the relaxation time changes with energy, and not on its length. The second set of values has scattering in proportion to the density of states, which in doped crystals missed measurements by more, nearly always falling short, and sometimes had the wrong sign.", "Doping only moves the Fermi level in the static crystal's bands, which is crude at 10²¹ per cm³. Phonon drag and polarons are left out, and whether the crystal can be so doped or so heated isn't calculated.", "The remaining notes are on the crystal's structure and ground state.", "The gap in r²SCAN is typically 20 to 30% too narrow, by our tests."], "caution": "Some of these results are doubtful; see the notes after them.", "structure": {"cell": {"a": 5.737, "b": 8.538, "c": 9.095}, "sites": [["Al", "4a", 0, 0.0619, 0], ["Al", "4a", 0, 0.3986, 0.0804], ["Al", "8b", 0.2288, 0.3359, 0.7904], ["C", "4a", 0, 0.1952, 0.1747], ["O", "4a", 0, 0.1952, 0.8448], ["O", "4a", 0, 0.4419, 0.7008], ["O", "8b", 0.2449, 0.0652, 0.4661]], "relaxed_in": "r²SCAN", "starting_structure": "a measured one from the Crystallography Open Database"}, "values": {"net_doping_per_cm3": [1e+18, 1e+19, 1e+20, 1e+21], "seebeck_coefficient_microvolt_per_K": {"300 K": [816, 618, 419, 220], "600 K": [855, 657, 458, 258], "900 K": [883, 684, 486, 287]}, "seebeck_coefficient_with_scattering_by_density_of_states_microvolt_per_K": {"300 K": [813, 615, 416, 218], "600 K": [863, 665, 466, 267], "900 K": [901, 703, 504, 306]}, "seebeck_coefficient_by_axis_microvolt_per_K": {"a": {"300 K": [821, 622, 424, 224], "600 K": [854, 655, 457, 256], "900 K": [876, 677, 479, 279]}, "b": {"300 K": [828, 630, 431, 231], "600 K": [865, 667, 468, 269], "900 K": [891, 692, 494, 295]}, "c": {"300 K": [802, 603, 405, 204], "600 K": [852, 654, 455, 256], "900 K": [891, 693, 495, 297]}}, "conductivity_over_relaxation_time_1e18_per_ohm_m_s": {"300 K": [0.0031, 0.031, 0.31, 3.0], "600 K": [0.0022, 0.022, 0.22, 2.1], "900 K": [0.0017, 0.017, 0.17, 1.6]}, "conductivity_over_relaxation_time_by_axis_1e18_per_ohm_m_s": {"a": {"300 K": [0.0052, 0.052, 0.52, 5.0], "600 K": [0.0037, 0.036, 0.36, 3.5], "900 K": [0.0028, 0.028, 0.28, 2.7]}, "b": {"300 K": [0.0015, 0.015, 0.15, 1.5], "600 K": [0.0011, 0.011, 0.11, 1.1], "900 K": [0.00093, 0.0093, 0.092, 0.9]}, "c": {"300 K": [0.0027, 0.027, 0.27, 2.5], "600 K": [0.0018, 0.017, 0.17, 1.7], "900 K": [0.0014, 0.014, 0.14, 1.3]}}, "fermi_level_below_the_valence_band_top_eV": {"300 K": [-0.2, -0.14, -0.08, -0.02], "600 K": [-0.44, -0.32, -0.2, -0.08], "900 K": [-0.69, -0.51, -0.33, -0.15]}, "conductivity_mass_in_electron_masses": {"300 K": [9.0, 9.0, 9.0, 9.4], "600 K": [13, 13, 13, 13], "900 K": [17, 17, 17, 17]}, "seebeck_mass_in_electron_masses": {"300 K": [12, 12, 12, 11], "600 K": [8.2, 8.2, 8.2, 7.8], "900 K": [6.8, 6.8, 6.8, 6.6]}, "highest_power_factor_over_relaxation_time_1e10_W_per_m_K2_s": {"300 K": 14, "600 K": 14, "900 K": 13}, "doping_at_that_power_factor_per_cm3": {"300 K": 1e+21, "600 K": 1e+21, "900 K": 1e+21}, "seebeck_coefficient_at_that_power_factor_microvolt_per_K": {"300 K": 220, "600 K": 258, "900 K": 287}, "gap_of_these_bands_eV": 5.18}, "ground_state": {"method": "r²SCAN", "program": "dft", "energy_above_hull_meV_per_atom": 0, "magnetic_order": "none"}, "notes_on_the_results": {"notes": ["The holes are so heavy that they may hop rather than move in bands, which the calculation assumes.", "The bands are r²SCAN's, corrected by a fit to HSE06's own levels at 56 k-points. Near the edges the fit misses a point that is left out of it by about 3 meV, on average.", "The bands have a gap of 5.18 eV, against a gap of 4.35 eV in r²SCAN with spin–orbit coupling.", "Within 0.3 eV of their top, the valence bands have maxima at a point near k = (0.62, 0, 0.5) (2 valleys), at the zone-boundary point k = (0.5, 0.5, 0) (one valley, 0.01 eV lower), at the zone-boundary point k = (0.5, 0.5, 0) (2 valleys, 0.19 eV lower), at a point near k = (0, 0.62, 0.5) (2 valleys, 0.19 eV lower) and further off at other points. Here k is in the reciprocal axes of the conventional cell. Valleys with a barrier of under 15 meV between them count as one. Where two bands cross, the interpolation can make the crossing look like a valley.", "The sums count the calculated bands' states within 1.2 eV of the band edges, with BoltzTraP2's limit on the Fermi function's argument (fd._FD_XMAX) set to 60. For the second set, our script finds the mean squared velocity at each energy in bins of 0.005 meV, on up to eight randomly shifted k-meshes.", "BoltzTraP2 interpolated the bands from 337 k-points that symmetry leaves distinct, and misses further points near the edges by about 1 meV. The crystal's lattice planes lie up to 9.1 Å apart, so each k-point near a band edge was put on a line of 12 across the zone, at right angles to those planes. As a check, the sums were repeated with lines of half as many, and with a Fourier series that is smoother from one line to the next, each time with other random shifts. That changes the given tables of Seebeck coefficients and conductivities by 3% or less, with a coefficient's size taken as at least 86 μV/K and at most 500.", "The highest power factor is sought among the dopings of 10¹⁷ to 10²¹ per cm³ that give the coefficient the carriers' own sign, and leave the Fermi level within 0.5 eV of the gap. At 300, 600 and 900 K it is still rising at one of those limits."]}, "run_times": {"this_property": ["r²SCAN+SOC single point with band energies, 6 runs (18 atoms, 48 k-points): from 15 s (bands at 8 k-points) to 2.9 min (bands at 119 k-points) on 16 vCPUs, summing to 7.1 min.", "Gaussian-process model of a hybrid's correction to the bands, 3 runs: 1 to 2 s each on 4 vCPUs (AMD EPYC), summing to 5 s.", "HSE06+SOC single point with band energies, 2 runs (18 atoms, 18 k-points, light settings): 5.6 min (bands at 20 k-points) and 7.2 min (bands at 28 k-points) on 16 vCPUs (AMD EPYC).", "BoltzTraP2, band interpolation and Boltzmann transport, 3 runs (18 atoms, 16 bands): from 22 s (337 irreducible k-points) to 38 s (225 irreducible k-points) on 4 vCPUs (AMD EPYC), summing to 97 s.", "BoltzTraP2, band interpolation and search for valleys (18 atoms, 16 bands, 105 irreducible k-points): 5 s on 4 vCPUs (AMD EPYC).", "Together these used 5.4 vCPU-hours."]}}